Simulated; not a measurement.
{"formula": "Sc4Np4O11", "space_group": "Pm", "property": "band gap", "method": {"name": "HSE06, without phonons or spin–orbit coupling", "program": "dft", "known_error": "We have no test on such magnets, and in our tests on four magnetic dioxides of actinides HSE06 missed the measured gap by 0.3 eV on average."}, "notes": ["Whether the gap is direct is judged in the zone of the magnetic cell, which is twice as large as the crystal's primitive cell and folds its bands.", "Spin–orbit coupling, which is left out, splits a partly filled f shell, and may change this gap markedly.", "The remaining notes are on the crystal's structure and ground state.", "A partly filled 5f shell has several states in r²SCAN, and a calculation can end in one that is up to 0.1 eV per atom above the lowest, with another gap and another ranking of the magnetic orders.", "The ground state's moments on neptunium are the spins alone, without the orbital moments that spin–orbit coupling brings. The real moments on neptunium, and their order, may be quite different, or they may vanish.", "r²SCAN puts the filled 5f levels of neptunium too high and the empty ones too low, so the real gap may be much wider than r²SCAN's, as it was by 1.5 to 2 eV in our tests of three dioxides.", "r²SCAN can choose the wrong magnetic order, or give one to a crystal that really has none."], "values": {"band_gap_eV": 1.21, "gap_type": "direct", "least_direct_gap_eV": 1.21, "band_gap_with_spin_orbit_eV": null}, "structure": {"cell": {"a": 5.587, "b": 7.974, "c": 5.797, "beta": 90.15}, "sites": [["Sc", "2c", 0, 0.25, 0], ["Sc", "2c", 0.4973, 0.2507, 0.5003], ["Np", "1a", 0.0067, 0, 0.553], ["Np", "1a", 0.4902, 0, 0.0529], ["Np", "1b", 0.5278, 0.5, 0.9471], ["Np", "1b", 0.9912, 0.5, 0.45], ["O", "1a", 0.602, 0, 0.4636], ["O", "1a", 0.8916, 0, 0.9614], ["O", "1b", 0.3927, 0.5, 0.5348], ["O", "2c", 0.1867, 0.2003, 0.3062], ["O", "2c", 0.3059, 0.1975, 0.8072], ["O", "2c", 0.6884, 0.2994, 0.1922], ["O", "2c", 0.8071, 0.301, 0.6919]], "relaxed_in": "r²SCAN", "starting_structure": "a calculated one from the Open Quantum Materials Database"}, "ground_state": {"method": "r²SCAN", "program": "dft", "energy_above_hull_meV_per_atom": 48, "band_gap_eV": 0.8, "band_gap_with_spin_orbit_eV": 0.75, "magnetic_order": "antiferromagnetic"}, "notes_on_the_results": {"notes": ["HSE06 with spin–orbit coupling isn't set up here for magnets. The change that the coupling makes in r²SCAN would leave a gap of 1.16 eV, but what it does to this partly filled shell there needn't hold in HSE06."]}, "run_times": {"this_property": ["HSE06 single point with band energies, 2 runs (38 atoms, 18 k-points, bands at 6 k-points, spin-polarised): 28 to 37 min each on 32 vCPUs (Intel Xeon).", "PBEsol+U single point, 2 runs (38 atoms, 8 k-points, spin-polarised): 1.9 to 11 min each on 4 vCPUs (Intel Xeon).", "PBEsol+U search for the lowest filling of the orbitals (38 atoms, 8 k-points, spin-polarised, light settings): 5.0 min on 16 vCPUs (Intel Xeon).", "Together these used 37 vCPU-hours."]}}